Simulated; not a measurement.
{"formula": "Rh9IrZn2", "space_group": "P4/mmm", "property": "orbital make-up of the electronic states", "method": {"name": "r²SCAN, with Löwdin's projections of the states", "program": "our DFT code", "known_error": "In our tests on 61 crystals, our DFT code and VASP agreed within 0.05 eV on a centre and 1 point on a share nine times in ten, but another choice of orbitals often changes a share by 10 to 60% of itself, and typically moves a centre by 0.1 eV, or by 0.3 for an early metal's d and 0.7 for a metal's p."}, "notes": ["Our DFT code projects the states on free atoms' orbitals, made orthogonal by Löwdin's method, and our own script averages over energy, so counts and shares are approximate.", "A shell's centre is the mean energy of the middle 80% of its filled states, over all its element's atoms, and its marks are the means around their 10% and 90% points. Its count includes its share of the bonds, so a formally empty shell has one too.", "In our tests against measurement (in arXiv:1505.05245 and arXiv:2007.11150), r²SCAN put the d states of Zn and Cd 1.6 to 3.2 eV too high.", "Energies are from the Fermi level, and states are counted down to −12 eV, or −17 for Zn 3d. A shell may have gaps between its marks, so its centre is a mean and needn't be a level. Weight in a distant band can pull a mark far out, and the centre too.", "Densities of states are of both spins, and are converged to about 5%, except beside narrow peaks and in dips. Those at the Fermi level are averaged over about 0.1 eV, so beside a steep edge they take in its tail.", "The rest of the states lies in shells that aren't named, such as most elements' outer s, or in no orbital, as between the atoms. Most metals' empty p shells aren't projected on, so their neighbours' counts and shares take in part of that weight.", "These states are calculated without spin–orbit coupling, which would split Ir 5d."], "values": {"filled_shells": {"Rh 4d": {"electrons_per_atom": 8.3, "centre_eV": -2.79, "lower_mark_eV": -5.4, "upper_mark_eV": -0.6}, "Ir 5d": {"electrons_per_atom": 7.8, "centre_eV": -3.8, "lower_mark_eV": -5.9, "upper_mark_eV": -0.8}, "Zn 3d": {"electrons_per_atom": 10.0, "centre_eV": -7.06, "lower_mark_eV": -7.2, "upper_mark_eV": -6.1}}, "states_at_the_fermi_level_per_eV_per_atom": 1.03, "mean_states_per_eV_per_atom_in_ranges_from_the_fermi_level": {"−1.5 to 0 eV": 1.36, "−0.3 to 0 eV": 1.09, "0 to 0.3 eV": 0.96, "0 to 1.5 eV": 0.81}, "shares_at_the_fermi_level_percent": {"Rh 4d": 81, "Ir 5d": 9, "the rest": 10}, "states_at_the_fermi_level_per_eV_per_atom_of_its_element": {"Rh 4d": 1.11, "Ir 5d": 1.1, "Zn 3d": 0.03}}, "structure": {"cell": {"a": 3.8, "c": 11.403}, "sites": [["Rh", "1a", 0, 0, 0], ["Rh", "2e", 0, 0.5, 0.5], ["Rh", "2g", 0, 0, 0.3334], ["Rh", "4i", 0, 0.5, 0.1648], ["Ir", "1c", 0.5, 0.5, 0], ["Zn", "2h", 0.5, 0.5, 0.335]], "relaxed_in": "r²SCAN", "starting_structure": "a calculated one from the Alexandria database"}, "ground_state": {"method": "r²SCAN", "program": "our DFT code", "energy_above_hull_meV_per_atom": 49, "magnetic_order": "none"}, "notes_on_the_results": {"notes": ["Within 1.5 eV of the Fermi level the density of states, per eV and atom and averaged over about 0.1 eV, is highest (1.66) at −0.85 eV. Within 1.5 eV of the Fermi level it is lowest (0.36) at +1.40 eV."]}, "run_times": {"this_property": ["Our DFT code, r²SCAN single point with density of states (12 atoms, 243 k-points, 1,734-point k-mesh for the density of states): 37 s on 16 vCPUs (Intel Xeon)."]}}